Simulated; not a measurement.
{"formula": "Ag2BiCl5", "space_group": "C2/c", "property": "relaxed structure and formation energy", "method": {"name": "r²SCAN+rVV10", "program": "dft"}, "notes": ["A learned potential took the relaxation's first steps, and DFT finished it. No distortion of lower symmetry was looked for, except any that an order of spins or orbitals brings, so the crystal may be unstable against one.", "The values with spin–orbit coupling rest on a further run, with no atom moved. All the others leave it out. In our tests on four compounds of Pb, formation energies lay 0.12 eV per atom below measured enthalpies on average without the coupling, and 0.03 below with it.", "The hull is built from a list of measured and predicted phases of these elements, in the same method. Most of those were relaxed by a learned potential and then loosely by DFT, which in a few left the potential's cell as it was.", "In our tests the cohesive energies of 22 transition metals missed by 0.4 eV per atom on average, and a compound carries its elements' errors in proportion.", "Without spin–orbit coupling, which lowers free atoms of Tl, Pb, Bi and Po, the cohesive energy is too high.", "A label such as Cl1 counts that element's sites, in the structure's order.", "The formation energy is relative to fcc Ag, rhombohedral Bi and Cl₂ molecules.", "Our list of phases has no other structure of this formula, so none was compared.", "r²SCAN+rVV10 puts Cu's and Ag's filled d levels too high, so such a compound's gap is typically 1 to 2 eV too narrow, and can close.", "With spin–orbit coupling a gap in r²SCAN+rVV10 is usually too narrow, so it needn't be nearer the real one than the gap without."], "structure": {"cell": {"a": 12.66, "b": 7.077, "c": 9.706, "beta": 108.8}, "sites": [["Ag", "8f", 0.1231, 0.4771, 0.1912], ["Bi", "4a", 0, 0, 0], ["Cl", "4e", 0, 0.8116, 0.25], ["Cl", "8f", 0.0921, 0.3266, 0.4436], ["Cl", "8f", 0.2017, 0.1482, 0.1389]], "relaxed_in": "r²SCAN+rVV10", "before_relaxation": {"source": "a calculated one from the Alexandria database", "space_group": "C2/c", "cell": {"a": 13.233, "b": 7.287, "c": 9.939, "beta": 111.13}, "sites": [["Ag", "8f", 0.1262, 0.4668, 0.1967], ["Bi", "4a", 0, 0, 0], ["Cl", "4e", 0, 0.8274, 0.25], ["Cl", "8f", 0.0806, 0.3276, 0.4461], ["Cl", "8f", 0.201, 0.1395, 0.1424]]}}, "values": {"formation_energy_eV_per_atom": -0.928, "energy_above_hull_meV_per_atom": 24, "cohesive_energy_eV_per_atom": 2.86, "band_gap_eV": 2.4, "gap_is_direct": false, "least_direct_gap_eV": 2.53, "density_g_per_cm3": 4.86, "volume_Å3_per_atom": 25.73, "magnetic_order": "none", "formation_energy_with_spin_orbit_eV_per_atom": -0.872, "band_gap_with_spin_orbit_eV": 1.68, "least_direct_gap_with_spin_orbit_eV": 1.8, "dimensions_of_bonding": 3, "is_polar": false, "nearest_neighbours_Å": {"Ag–Cl": 2.6, "Bi–Cl": 2.69}, "neighbours": {"Ag": "6 Cl at 2.60 to 2.99 Å [AgCl₆ octahedron, uneven bonds, angles 80 to 104°]", "Bi": "6 Cl (2 at 2.69, 2 at 2.72 and 2 at 2.77 Å) [BiCl₆ octahedron, angles 84 to 96°]", "Cl1": "2 Bi at 2.77 Å and 2 Ag at 2.99 Å", "Cl2": "3 Ag (1 at 2.69, 1 at 2.81 and 1 at 2.82 Å) and 1 Bi at 2.72 Å", "Cl3": "2 Ag at 2.60 and 2.64 Å and 1 Bi at 2.69 Å"}, "shortest_distances_of_other_pairs_Å": {"Ag–Ag": 3.65, "Ag–Bi": 3.93}, "lowest_mixture_of_other_formulas": [{"formula": "AgCl", "space_group": "Fm-3m", "share_of_atoms": 0.5, "formation_energy_eV_per_atom": -0.673, "structure_is_from": "the Materials Project"}, {"formula": "BiCl3", "space_group": "Cmc2_1", "share_of_atoms": 0.5, "formation_energy_eV_per_atom": -1.23, "structure_is_from": "our own calculations"}], "energy_above_that_mixture_meV_per_atom": 24}, "notes_on_the_results": {"notes": ["Through its 6 Cl, Ag shares a face with 1 Ag, edges with 1 Ag and 2 Bi, and corners with 4 Ag (Ag–Cl–Ag 124 to 126°) and 3 Bi. Through its 6 Cl, Bi shares edges with 4 Ag, and corners with 6 Ag and 2 Bi (Bi–Cl–Bi 122°).", "No moments survive from a start with parallel spins.", "The band gap is indirect, from the zone-boundary point k = (1, 0, 0) to the zone-boundary point k = (0.5, 0.5, 0). The least direct gap lies at a point near k = (0.13, 0.51, −0.04). Here k is in the reciprocal axes of the conventional cell."], "on_the_method": {"known_error": "On compounds with a large volume per atom in our tests, it missed measured formation enthalpies by 0.06 eV per atom and volumes by 1.7% on average. Its competing phases and elements may have used any of our builds. Put on one zero, their energies agreed within 0.13 meV per atom in nine of ten, but about one magnetic run in fifty ended in another state."}}, "run_times": {"relaxation_and_ground_state": ["The learned potential PET-MAD, first guess at the structure, which DFT may not use (16 atoms): 15 s on 4 vCPUs (AMD EPYC).", "r²SCAN+rVV10 single point, 2 runs (16 atoms): 7 s (30 k-points, spin-polarised) and 15 s (98 k-points) on 16 vCPUs.", "r²SCAN+rVV10 single point (16 atoms, 18 k-points): 8 s on 4 vCPUs (AMD EPYC).", "r²SCAN+rVV10 relaxation (16 atoms, 30 k-points, 7 steps): 20 s on 16 vCPUs (Intel Xeon).", "r²SCAN+rVV10 single point with band energies, 2 runs (16 atoms, 30 k-points): 10 s (bands at 29 k-points) and 17 s (bands at 74 k-points) on 16 vCPUs (Intel Xeon).", "r²SCAN+rVV10+SOC single point with band energies, 2 runs (16 atoms, 18 k-points): 14 s (with a search for the band edges over many further k-points) and 21 s (bands at 12 k-points) on 16 vCPUs (Intel Xeon).", "Together these used 29 vCPU-minutes."]}}